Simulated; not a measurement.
{"formula": "HfTaSe4", "space_group": "P2/m", "property": "plasma frequency and Fermi velocity", "method": {"name": "r²SCAN+rVV10", "program": "The DFT code and BoltzTraP2 26.3.1", "known_error": "In our tests on 28 metals, its plasma frequencies missed the measured ones by 13% in the median and were mostly too high, most of all in the magnets Fe and FeSn, at 1.7 and 2.6 times the measured."}, "notes": ["BoltzTraP2 interpolated the bands from 396 irreducible k-points. The sums over the Fermi surface are at 300 K, without spin–orbit coupling. The plasma frequency is Drude's, unscreened. All electrons are taken to have one mean free path λ, which isn't calculated. Correlations that make electrons heavier are left out."], "values": {"plasma_frequency_eV": 3.46, "rms_fermi_velocity_1e5_m_per_s": 5.73, "resistivity_times_mean_free_path_1e-16_ohm_m2": 24.1, "lowest_plasma_frequency_eV": 1.18, "highest_plasma_frequency_eV": 4.44, "resistivity_times_mean_free_path_along_best_axis_1e-16_ohm_m2": 15.2, "resistivity_times_mean_free_path_along_worst_axis_1e-16_ohm_m2": 185}, "structure": {"cell": {"a": 6.271, "b": 3.601, "c": 6.703, "beta": 107.57}, "sites": [["Hf", "1a", 0, 0, 0], ["Ta", "1e", 0.5, 0.5, 0], ["Se", "2m", 0.2581, 0, 0.7505], ["Se", "2n", 0.2558, 0.5, 0.2518]], "relaxed_in": "r²SCAN+rVV10", "starting_structure": "a calculated one from the Alexandria database"}, "ground_state": {"method": "r²SCAN+rVV10", "program": "dft", "energy_above_hull_meV_per_atom": 52, "magnetic_order": "none"}, "notes_on_the_results": {"notes": ["The plasma frequency is 4.44 eV along b, 3.86 along a and 1.18 normal to the ab plane, with a root mean square of 3.46. On their own k-mesh, these sums have 0.34 states per eV and atom at the Fermi level.", "The resistivity times λ is 15.2 × 10⁻¹⁶ Ω m² along b, 18.6 along a and 185 normal to the ab plane, with a harmonic mean of 24.1."]}, "run_times": {"this_property": ["r²SCAN+rVV10 single point with band energies, 3 runs (6 atoms, 300 k-points): from 10 s (bands at 144 k-points) to 17 s (bands at 320 k-points) on 16 vCPUs (Intel Xeon), summing to 39 s.", "BoltzTraP2, band interpolation and Boltzmann transport, 2 runs (6 atoms, 2 bands): 3 s (144 irreducible k-points) and 5 s (396 irreducible k-points) on 4 vCPUs (Intel Xeon).", "Together these used 11 vCPU-minutes."]}}